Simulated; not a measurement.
{"formula": "VSbTe4", "space_group": "C2/m", "property": "electric field gradients and quadrupole couplings", "method": {"name": "r²SCAN+rVV10", "program": "dft", "known_error": "In our tests on 74 crystals, none a known magnet or with a U, 83 quadrupole couplings lay typically 10% from the measured ones, but small ones can be far off, and in four salts with nearly degenerate d orbitals Fe's Mössbauer splittings were mostly 1.6 to 3 times too large."}, "notes": ["The gradients are for atoms at rest. Vzz is the tensor's principal value of largest size. A coupling is the size of eQVzz/h, for the isotope's tabulated quadrupole moment Q (Stone, IAEA, INDC(NDS)-0833, 2021). A site's number counts its element's sites in the structure's order.", "Spin–orbit coupling is left out, which can move the gradients at and beside Sb and Te. In our tests it moved some heavy elements' by next to nothing, and Bi's in Bi₂Se₃ by over half.", "The gradients are those of the magnetic state, whose order, uneven filling of the orbitals or slight distortion can give a site a gradient or an asymmetry that the structure's symmetry forbids. Where it makes a site's atoms differ, the largest is given. An NQR line leaves out the hyperfine field of that order, which would split it.", "The remaining notes are on the crystal's structure and ground state.", "r²SCAN+rVV10 can give a metal moments that are too large, or that the real one lacks, and can choose the wrong order."], "caution": "Some of these results are doubtful; see the notes after them.", "values": {"sites": {"V": {"Vzz_1e21_V_per_m2": 6.06, "asymmetry": 0.84, "isotope": "51V", "quadrupole_coupling_size_MHz": 7.62, "highest_NQR_line_MHz": 1.51}, "Sb": {"Vzz_1e21_V_per_m2": 4.26, "asymmetry": 0.61, "Vzz_axis": "at 44° to its shortest bond (to Te)", "isotope": "121Sb", "quadrupole_coupling_size_MHz": 55.9, "highest_NQR_line_MHz": 15.8}, "Te1": {"Vzz_1e21_V_per_m2": -39.6, "asymmetry": 0.15}, "Te2": {"Vzz_1e21_V_per_m2": 22.6, "asymmetry": 0.97}}}, "structure": {"cell": {"a": 13.264, "b": 3.783, "c": 7.26, "beta": 99.1}, "sites": [["V", "2a", 0, 0, 0], ["Sb", "2d", 0, 0.5, 0.5], ["Te", "4i", 0.1304, 0, 0.3342], ["Te", "4i", 0.3765, 0, 0.1233]], "relaxed_in": "r²SCAN+rVV10", "starting_structure": "a calculated one from the Alexandria database"}, "ground_state": {"method": "r²SCAN+rVV10", "program": "dft", "energy_above_hull_meV_per_atom": 88, "magnetic_order": "ferromagnetic", "kind_of_order_is_decided_in_this_method": false}, "notes_on_the_results": {"notes": ["By Löwdin's projections, Sb's p orbital along the axis of Vzz holds 0.92 electrons, and the two across it 0.96 each on average. These counts move charge from anions to cations, so they compare only between sites with like neighbours, and to about 0.03 electron. In our tests an imbalance of under 0.2 electron followed the gradient poorly.", "At V, Te1 and Te2, a coarser mesh of k-points may change the gradient by up to a quarter, or by 0.04 × 10²¹ V/m² where it is small.", "Where the asymmetry is near 1, Vzz's sign and axis say little.", "The remaining notes are on the crystal's structure and ground state.", "The magnetic order is undecided, since the lowest states are too close to rank with confidence."]}, "run_times": {"this_property": ["r²SCAN+rVV10 single point with electric field gradients, 2 runs (6 atoms, spin-polarised): 82 s (1,120 k-points) and 1.9 min (2,400 k-points) on 16 vCPUs (AMD EPYC).", "r²SCAN+rVV10 single point (6 atoms, 540 k-points, spin-polarised): 40 s on 16 vCPUs (AMD EPYC).", "Together these used 63 vCPU-minutes."]}}